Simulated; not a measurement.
{"formula": "La2Cu2Zn3", "space_group": "C2/m", "property": "electric field gradients and quadrupole couplings", "method": {"name": "r²SCAN", "program": "dft", "known_error": "In our tests on 74 crystals, 83 quadrupole couplings of various elements lay typically 10% from the measured ones, and within 25% four times in five, though small ones can be far off."}, "notes": ["The gradients are for atoms at rest. Vzz is the tensor's principal value of largest size. A coupling is the size of eQVzz/h, for the isotope's tabulated quadrupole moment Q (Stone, IAEA, INDC(NDS)-0833, 2021). A site's number counts its element's sites in the structure's order."], "caution": "Some of these results are doubtful; see the notes after them.", "structure": {"cell": {"a": 10.591, "b": 4.213, "c": 7.086, "beta": 118.95}, "sites": [["La", "4i", 0.3598, 0, 0.2313], ["Cu", "4i", 0.368, 0, 0.7962], ["Zn", "2a", 0, 0, 0], ["Zn", "4i", 0.1421, 0, 0.4274]], "relaxed_in": "r²SCAN", "starting_structure": "a calculated one from the Alexandria database"}, "values": {"sites": {"La": {"Vzz_1e21_V_per_m2": 15.0, "asymmetry": 0.37, "isotope": "139La", "quadrupole_coupling_size_MHz": 74.9, "highest_NQR_line_MHz": 15.8}, "Cu": {"Vzz_1e21_V_per_m2": 4.23, "asymmetry": 0.28, "Vzz_axis": "at 79° to its shortest bond (to Zn)", "isotope": "63Cu", "quadrupole_coupling_size_MHz": 22.5, "highest_NQR_line_MHz": 11.4}, "Zn1": {"Vzz_1e21_V_per_m2": 3.39, "asymmetry": 0.68, "isotope": "67Zn", "quadrupole_coupling_size_MHz": 10.0, "highest_NQR_line_MHz": 2.79}, "Zn2": {"Vzz_1e21_V_per_m2": 3.29, "asymmetry": 0.54, "isotope": "67Zn", "quadrupole_coupling_size_MHz": 9.71, "highest_NQR_line_MHz": 2.77}}}, "ground_state": {"method": "r²SCAN", "program": "dft", "energy_above_hull_meV_per_atom": 36, "magnetic_order": "none"}, "notes_on_the_results": {"notes": ["By Löwdin's projections, Cu's d orbitals hold 9.75 electrons, and dxy + dx²−y² − (dxz + dyz)/2 − dz² is +0.01, with z along the axis of Vzz. These counts move charge from anions to cations, so they compare only between sites with like neighbours, and to about 0.03 electron. A positive imbalance makes Vzz more positive, but uneven p orbitals, which aren't counted, often outweigh it.", "At La, Zn1 and Zn2, a coarser mesh of k-points may change the gradient by up to a quarter, or by 0.04 × 10²¹ V/m² where it is small."]}, "run_times": {"this_property": ["r²SCAN single point with electric field gradients, 2 runs (7 atoms): 16 s (1,323 k-points) and 42 s (2,916 k-points) on 16 vCPUs (AMD EPYC).", "r²SCAN single point (7 atoms, 672 k-points): 16 s on 16 vCPUs (AMD EPYC).", "Together these used 20 vCPU-minutes."]}}